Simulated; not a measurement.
{"formula": "Bi2O2S", "space_group": "Pnnm", "property": "point defect", "of": {"defect": "S vacancy"}, "method": {"name": "HSE06 supercell at one k-point, with the atoms held where r²SCAN left them after a search in PBEsol, and corrected for its size", "program": "VASP 6.6.1, with our DFT code for the band gap and the permittivities, and pydefect 0.10.1 for the correction", "known_error": "Seven anion vacancies' levels were 0.5 eV from measured ones on average."}, "notes": ["A shallow level's depth isn't the hybrid's own, since the model takes its mass and permittivity from the study in r²SCAN.", "The remaining notes are on the crystal's structure and ground state.", "Without spin–orbit coupling, the gap in r²SCAN of a compound of Pb, Bi or Po can be far wider than the real one, as it is in PbTe and Bi₂Te₃.", "With spin–orbit coupling a gap in r²SCAN is usually too narrow, so it needn't be nearer the real one than the gap without."], "caution": "Some of these results are doubtful; see the notes after them.", "values": {"host_band_gap_eV": 1.58, "stable_charges": [2, 1, 0], "further_charges_may_be_stable": true, "transition_levels": [{"charges": "+2/+1", "above_valence_band_eV": 1.58, "below_conduction_band_eV": 0.0, "kind": "shallow donor"}, {"charges": "+1/0", "above_valence_band_eV": 1.58, "below_conduction_band_eV": 0.0, "kind": "shallow donor"}]}, "structure": {"cell": {"a": 3.92, "b": 11.965, "c": 3.849}, "sites": [["Bi", "4g", 0.1111, 0.3556, 0], ["O", "4g", 0.4232, 0.7486, 0], ["S", "2a", 0, 0, 0]], "relaxed_in": "r²SCAN", "starting_structure": "a calculated one from the Materials Project"}, "ground_state": {"method": "r²SCAN", "program": "our DFT code", "energy_above_hull_meV_per_atom": 0, "magnetic_order": "none"}, "notes_on_the_results": {"notes": ["Charges from +2 to 0 were calculated, in a supercell of 80 atoms whose images lie 11.0 Å apart. There, at one mean-value k-point, away from Γ, VASP relaxed five defect structures with PBEsol, and then, with r²SCAN, the best at each charge that the defect held. A relaxation stops, often at its first step in the second functional, once it is predicted to gain under 4 meV more in the first or 8 meV in the second, and that gain is counted. One that runs out of steps may have up to 50 meV left. The size correction (after Kumagai and Oba) uses a static permittivity of 124 to over 200 by axis.", "VASP then ran HSE06 on two of the defect's structures and on the perfect cell, with the atoms held. Those are the states that were stable in r²SCAN or might become so, and the hybrid hasn't tested any other charge. The valence-band top is the perfect cell's highest level, moved by r²SCAN's step from its k-point to the true top, and the gap of 1.6 eV is HSE06's by our DFT code. These values leave out spin–orbit coupling, which narrows the ground state's gap by 0.31 eV.", "As the Fermi level rises through the gap, the defect's charge goes from +2 to +1, then 0. (+2/+1) is shallow: no deeper state of its electron was found, and a hydrogen-like model with a calculated band mass of 0.23 free-electron masses binds it by under 0.01 eV. (+1/0) is shallow: no deeper state of its electron was found, and a hydrogen-like model with a calculated band mass of 0.23 free-electron masses binds it by under 0.01 eV. No negative state was found to be stable in the gap.", "Counting from the valence-band top, the study from r²SCAN's energies, in the same gap, has (+2/+1) shallow, under 0.01 eV from the conduction-band bottom by a hydrogen-like model; (+1/0) shallow, under 0.01 eV from the conduction-band bottom by a hydrogen-like model.", "At a charge of +2, its 8 nearest Bi (at first 3.00 to 3.53 Å away) move about 0.1 Å outwards, and its 6 nearest O (at first 3.44 to 3.56 Å away) move by under 0.05 Å on average.", "No run was made at a negative charge, since the search stops where PBEsol shows no level of the defect's own for more electrons, so such a state isn't ruled out."]}, "run_times": {"this_property": ["Our DFT code, r²SCAN single point, 2 runs (10 atoms): 6 s (50 k-points) and 9 s (196 k-points) on 4 vCPUs (Intel Xeon).", "Our DFT code, HSE06 single point with band energies (10 atoms, 96 k-points, bands at 1 k-point): 40 s on 16 vCPUs (AMD EPYC).", "Our DFT code, r²SCAN single point with band energies (10 atoms, 96 k-points, bands at 4 k-points): 9 s on 4 vCPUs (Intel Xeon).", "Our DFT code, r²SCAN DFPT Γ-point phonons, permittivity and Born charges with their ground state (10 atoms, 100 k-points, 400-point k-mesh for the field's response in a reduced basis): 4.5 min on 16 vCPUs (Intel Xeon).", "pydefect, finite-size charge corrections, 6 runs: 2 to 4 s each on 4 vCPUs (Intel Xeon), summing to 17 s.", "Its runs, timed or not, include those on the perfect crystal, and the semilocal search for the defect's structures."]}}